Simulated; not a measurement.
{"property": "XPS core-level shifts at a defect", "host": "zinc-blende GaP", "formula": "GaP", "space_group": "F-43m", "defect": "In on a site of Ga", "symbol": "In_Ga(0)", "charge": 0, "series": ["Core-level shifts of the host's atoms around a guest on a site of Ga in zinc-blende GaP"], "method": "Every value is calculated by DFT, and not measured, in the plane-wave PAW program VASP 6.6.1. The cell has 216 sites, on a lattice from r²SCAN in our DFT code, with one mean-value k-point, a cutoff of 410 eV, a finer grid for the density than usual and the PAW files Ga_GW, In_d and P_GW. The Ga that gets a hole has Ga_d_GW instead, whose d shell is in the valence, both with the hole and without, but not in the relaxation or the table of atoms. The start is the lowest state of this charge in an earlier search of many sites, shapes and spins, in r²SCAN and HSE06. Its relaxation is in the meta-GGA r²SCAN, as a closed shell. That state's bonds, charges and core levels are used to choose at most three atoms, within 5.5 Å of the defect. On that structure, r²SCAN, the screened hybrid HSE06 and the GGA PBEsol give each one's binding energy as the difference of two total energies (ΔSCF), without and with a whole core hole. Its electron leaves the cell, the valence electrons relax, and the atoms and the other core electrons are held. The hole has no spin, and there is no spin–orbit coupling. Such an energy holds a constant of the PAW file, so only its shift is given, from a reference in the same supercell. Our own code aligns each cell with the perfect one by its far atoms' core levels, and takes out the potential of a charged defect's images, as Kumagai and Oba's point charges (Phys. Rev. B 89, 195205) in the crystal's calculated static permittivity. Bader charges are from critic2, with the smooth valence density summed in the whole density's basins, so they can differ from all-electron ones. The warm-ups start from neutral atoms' density, which in a charged cell draws a harmless warning from VASP's mixer (BRMIX).", "definitions": "A positive shift is to a higher binding energy. It's that between two peaks of one sample, with one Fermi level, in the limit of few defects. A defect that moves the Fermi level also moves all the peaks together, which isn't counted. A charged defect's own potential is counted, with no screening by free carriers or by a nearby defect of the other sign. The initial-state part is from the Kohn–Sham core level in the ground state, and the screening part is the rest, which is negative where the electrons screen the hole better than at the reference. The final state is the one that an SCF with a closed shell reached, and there are no satellites, widths or intensities. Few atoms lie beside a dilute defect, so a shift doesn't show that its peak could be seen. A small v is a vacancy.", "lab_check": "This method missed its lab check, whose mark was a mean miss of 25%. On 36 shifts of a host's atom with one or two known bonds changed, r²SCAN's mean miss was 0.63 eV, or 56% of the measured shifts' mean size (59% in HSE06 and 52% in PBEsol). Of the 34 that were measured at 0.3 eV or more, it gave 33 the right sign and 1 almost no shift, but it gave the smaller shift of Si–H in silicon the wrong sign. All are lines of O, C, Si, Ge or As, so no metal's line was checked, and none was measured at a lone defect in a bulk crystal. They are of the same bond at a surface, at an interface or in a film, where its strain, screening and charge differ. Our shift was too large in 13 of the 14 where our defect was charged (mostly O–H), and too small in 15 of the 22 where it was neutral. On 6 shifts between two forms of a guest, mostly in heavily doped or implanted samples, r²SCAN's mean miss was 2.55 eV (89%), with every sign right. Most of that miss is from two shifts in SiO₂ between forms of opposite charge, which it made about 2.5 times too large.", "known_error": "In our tests in r²SCAN, a cell about twice as large moved 35 shifts at 16 charged defects by a mean 0.02 eV (1.5% of their mean size) and at most 0.08, and 12 shifts at 6 neutral ones by a mean 0.04 eV (6%) and at most 0.15, at a deep defect in silicon. A cutoff of 600 eV with harder PAW files for the light elements moved 20 shifts by a mean 0.01 eV (0.7%). Like atoms' core levels in the perfect cells differ by up to 0.04 eV, and mostly by under 0.01, so a shift of under 0.1 eV means little. Searching 61 defects again, with three times the random moves, found a lower state at 7 of their 183 stable charges (4%).", "notes": ["In's own line isn't given, as this defect is the reference for In's other forms in this crystal.", "With one k-point, atoms that should be alike beside a deep defect in silicon can differ in their places and shifts, and the most shifted of them is the one given. This host has shown the same error.", "In our tests on a few gas molecules, the frozen core of this PAW file for P made P 2p shifts about 8% larger than all-electron ΔSCF's in PySCF."], "lines": [{"line": "P 2p", "atom": "P3", "which": "the P whose bonds the defect changes most, or one of several such, which is on or near a site of its own, 2.5 Å from the nearest part of the defect", "neighbours_in_r²SCAN": "3 Ga at 2.35 Å and 1 In at 2.50 Å", "Bader_charge_in_r²SCAN_e": -0.83, "against": "the line of P in the perfect crystal", "shift_eV": {"r²SCAN": -0.11, "HSE06": -0.11, "PBEsol": -0.09}, "agreement_between_methods": "The three methods don't settle the sign, as at least one is within 0.1 eV of zero. They span 0.02 eV, or 19% of their mean size.", "parts_in_r²SCAN_eV": {"initial_state": -0.1, "screening": -0.01}, "alignment_and_images_included_in_r²SCAN_eV": 0.03, "reference_sites_in_r²SCAN": [{"neighbours": "4 Ga at 2.36 Å", "Bader_charge_e": -0.8}]}, {"line": "Ga 2p", "atom": "Ga16", "which": "of the Ga at and around the defect, the one with the largest initial-state shift, which is on or near a site of its own, 3.9 Å from the nearest part of the defect", "neighbours_in_r²SCAN": "4 P at 2.35 to 2.36 Å", "Bader_charge_in_r²SCAN_e": 0.8, "against": "the line of Ga in the perfect crystal", "shift_eV": {"r²SCAN": 0.0, "HSE06": 0.0, "PBEsol": 0.0}, "agreement_between_methods": "The three methods agree that it's within 0.1 eV of zero. They span 0.00 eV.", "parts_in_r²SCAN_eV": {"initial_state": 0.0, "screening": 0.0}, "alignment_and_images_included_in_r²SCAN_eV": 0.03, "reference_sites_in_r²SCAN": [{"neighbours": "4 P at 2.36 Å", "Bader_charge_e": 0.8}]}], "structure_in_r²SCAN": {"shape": "One In lies on a 4-fold site of Ga, with 4 P at 2.50 Å.", "largest_force_eV_per_Å": 0.02, "triplet_above_the_closed_shell_at_this_structure_and_k_point_eV": 2.15, "nearest_and_most_shifted_atoms": {"columns": "atom, x, y and z (Å from the defect's middle), Bader charge (e), and initial-state shift (eV; Ga 2p and P 2p) from its own site in the perfect crystal, or for one of the defect's own atoms from its reference. The initial-state shifts of Ga are rough here, with the d shell frozen, which has moved them by up to 0.6 eV, or more than their size", "rows": ["In1 0.000 0.000 0.000 +0.91 –", "P2 -1.442 1.442 -1.442 -0.83 -0.10", "P3 1.443 1.441 1.443 -0.83 -0.10", "P4 1.443 -1.443 -1.441 -0.83 -0.10", "P5 -1.441 -1.443 1.443 -0.83 -0.10", "Ga6 -0.001 2.752 -2.752 +0.80 -0.02", "Ga7 -2.752 0.001 -2.752 +0.80 -0.02", "Ga8 -2.752 2.752 -0.001 +0.80 -0.02", "Ga9 -2.752 -2.754 0.003 +0.80 -0.02", "Ga10 2.754 -0.003 -2.752 +0.80 -0.02", "Ga11 0.003 -2.754 -2.752 +0.80 -0.02", "Ga12 2.754 2.752 0.003 +0.80 -0.02", "Ga13 0.003 2.752 2.754 +0.80 -0.02", "Ga14 -2.752 -0.003 2.754 +0.80 -0.02", "Ga15 2.754 -2.754 0.000 +0.80 -0.02", "Ga16 -0.001 -2.754 2.754 +0.80 -0.02", "Ga17 2.754 0.001 2.754 +0.80 -0.02"]}, "primitive_cell_Å": ["2.7260 -2.7260 0.0000", "-2.7260 0.0000 -2.7260", "2.7260 2.7260 0.0000"], "supercell_matrix": [[-3, -6, -3], [-3, 0, 3], [-3, 0, -3]], "nearest_image_Å": 16.4}, "run_times": ["r²SCAN relaxation in VASP, with core levels and a triplet's single point (216 atoms): 480 s on 16 vCPUs (AMD EPYC).", "r²SCAN relaxation of the perfect cell in VASP, with core levels (216 atoms): 505 s on 16 vCPUs (AMD EPYC).", "r²SCAN single point in VASP, and its Bader charges in critic2, 2 runs (216 atoms): 823 to 911 s each on 16 vCPUs (AMD EPYC).", "r²SCAN single points without a core hole and with each, in VASP, from a semilocal warm-up, 4 runs (216 atoms): 912 to 1,432 s each on 16 vCPUs (AMD EPYC, Intel Xeon).", "HSE06 single point without a core hole, in VASP, from a semilocal warm-up, 4 runs (216 atoms): 1,776 to 2,370 s each on 16 vCPUs (AMD EPYC).", "HSE06 single point with a core hole, in VASP, from a semilocal warm-up, 4 runs (216 atoms): 1,842 to 2,580 s each on 16 vCPUs (AMD EPYC).", "PBEsol single points without a core hole and with each, in VASP, from a semilocal warm-up, 4 runs (216 atoms): 366 to 636 s each on 16 vCPUs (AMD EPYC, Intel Xeon).", "PBEsol single point without a core hole, in VASP, from a semilocal warm-up (216 atoms): 176 s on 16 vCPUs (Intel Xeon)."]}